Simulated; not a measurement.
{"formula": "Nb5GaSi2", "space_group": "I4/mcm", "property": "orbital make-up of the electronic states", "method": {"name": "r²SCAN, with Löwdin's projections of the states", "program": "our DFT code", "known_error": "In our tests on 61 crystals, our DFT code and VASP agreed within 0.05 eV on a centre and 1 point on a share nine times in ten, but another choice of orbitals often changes a share by 10 to 60% of itself, and typically moves a centre by 0.1 eV, or by 0.3 for an early metal's d and 0.7 for a metal's p."}, "notes": ["Our DFT code projects the states on free atoms' orbitals, made orthogonal by Löwdin's method, and our own script averages over energy, so counts and shares are approximate.", "A shell's centre is the mean energy of the middle 80% of its filled states, over all its element's atoms, and its marks are the means around their 10% and 90% points. Its count includes its share of the bonds, so a formally empty shell has one too.", "Energies are from the Fermi level, and states are counted down to −17 eV. A shell may have gaps between its marks, so its centre is a mean and needn't be a level. Weight in a distant band can pull a mark far out, and the centre too.", "Densities of states are of both spins, and are converged to about 5%, except beside narrow peaks and in dips. Those at the Fermi level are averaged over about 0.1 eV, so beside a steep edge they take in its tail.", "The rest of the states lies in shells that aren't named, such as most elements' outer s, or in no orbital, as between the atoms. Most metals' empty p shells aren't projected on, so their neighbours' counts and shares take in part of that weight."], "caution": "The crystal's structure or ground state is in some doubt; see the notes after the results.", "structure": {"cell": {"a": 6.638, "c": 11.908}, "sites": [["Nb", "4c", 0, 0, 0], ["Nb", "16l", 0.1657, 0.6657, 0.1478], ["Ga", "4a", 0, 0, 0.25], ["Si", "8h", 0.3712, 0.8712, 0]], "relaxed_in": "r²SCAN", "starting_structure": "a calculated one from the Alexandria database"}, "values": {"filled_shells": {"Nb 4d": {"electrons_per_atom": 4.3, "centre_eV": -2.28, "lower_mark_eV": -5.6, "upper_mark_eV": -0.7}, "Ga 4s": {"electrons_per_atom": 1.1, "centre_eV": -7.05, "lower_mark_eV": -7.7, "upper_mark_eV": -4.0}, "Ga 4p": {"electrons_per_atom": 2.4, "centre_eV": -2.53, "lower_mark_eV": -4.7, "upper_mark_eV": -1.2}, "Si 3p": {"electrons_per_atom": 2.8, "centre_eV": -3.85, "lower_mark_eV": -6.5, "upper_mark_eV": -1.7}}, "states_at_the_fermi_level_per_eV_per_atom": 0.28, "mean_states_per_eV_per_atom_in_ranges_from_the_fermi_level": {"−1.5 to 0 eV": 0.69, "−0.3 to 0 eV": 0.25, "0 to 0.3 eV": 0.34, "0 to 1.5 eV": 0.54}, "shares_at_the_fermi_level_percent": {"Nb 4d": 86, "Si 3p": 6, "Ga 4p": 2, "the rest": 6}, "states_at_the_fermi_level_per_eV_per_atom_of_its_element": {"Nb 4d": 0.38, "Ga 4s": 0.007, "Ga 4p": 0.043, "Si 3p": 0.064}}, "ground_state": {"method": "r²SCAN", "program": "our DFT code", "energy_above_hull_meV_per_atom": 0, "magnetic_order": "none"}, "notes_on_the_results": {"notes": ["Within 1.5 eV of the Fermi level the density of states, per eV and atom and averaged over about 0.1 eV, is highest (1.15) at −1.25 eV. Within 1.5 eV of the Fermi level it is lowest (0.23) at −0.10 eV.", "The remaining notes are on the crystal's structure and ground state.", "Learned potentials relaxed some other structures of this formula and put them higher, and DFT didn't calculate them, so one may still be lower."]}, "run_times": {"this_property": ["Our DFT code, r²SCAN single point with density of states (16 atoms, 6×6×6 k-mesh, 12×12×12 k-mesh for the density of states): 32 s on 16 vCPUs (AMD EPYC)."]}}